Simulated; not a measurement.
{"formula": "Ca3Co4Sn13", "space_group": "Pm-3n", "property": "electric field gradients and quadrupole couplings", "method": {"name": "r²SCAN", "program": "dft", "known_error": "In our tests on 74 crystals, 83 quadrupole couplings of various elements lay typically 10% from the measured ones, and within 25% four times in five, though small ones can be far off."}, "notes": ["The gradients are for atoms at rest. Vzz is the tensor's principal value of largest size. A coupling is the size of eQVzz/h, for the isotope's tabulated quadrupole moment Q (Stone, IAEA, INDC(NDS)-0833, 2021). A site's number counts its element's sites in the structure's order.", "Spin–orbit coupling is left out, which can move the gradients at and beside Sn. In our tests it moved some heavy elements' by next to nothing, and Bi's in Bi₂Se₃ by over half.", "The remaining notes are on the crystal's structure and ground state.", "r²SCAN puts the magnetic metals Cr, Fe and Co too low in energy beside many of their compounds, so one that has been made can seem unstable, most of all where that element is among its competing phases. r²SCAN puts grey tin, the reference for Sn, about 0.1 eV per atom too far below white tin, the metal (against the real difference in Mehl et al., arXiv:2010.07168). So a metal's formation energy can be about 0.1 eV too high for each Sn atom, as our fit to measured intermetallics also finds, with a wide scatter. That changes its energy above the hull only where elemental Sn is a competing phase."], "caution": "Some of these results are doubtful; see the notes after them.", "structure": {"cell": {"a": 9.565}, "sites": [["Ca", "6c", 0.25, 0, 0.5], ["Co", "8e", 0.25, 0.25, 0.25], ["Sn", "2a", 0, 0, 0], ["Sn", "24k", 0, 0.1585, 0.3004]], "relaxed_in": "r²SCAN", "starting_structure": "a calculated one from the Materials Project"}, "values": {"sites": {"Ca": {"Vzz_1e21_V_per_m2": 1.71, "asymmetry": 0.0, "isotope": "43Ca", "quadrupole_coupling_size_MHz": 1.68, "highest_NQR_line_MHz": 0.361}, "Co": {"Vzz_1e21_V_per_m2": 1.61, "asymmetry": 0.0, "Vzz_axis": "along ⟨111⟩", "isotope": "59Co", "quadrupole_coupling_size_MHz": 16.4, "highest_NQR_line_MHz": 3.51}, "Sn1": {"Vzz_1e21_V_per_m2": 0.0}, "Sn2": {"Vzz_1e21_V_per_m2": 22.0, "asymmetry": 0.71}}}, "ground_state": {"method": "r²SCAN", "program": "dft", "energy_above_hull_meV_per_atom": 53, "magnetic_order": "none"}, "notes_on_the_results": {"notes": ["Among the atoms of Co, Vzz lies along 4 different directions.", "By Löwdin's projections, Co's d orbitals hold 8.09 electrons, and dxy + dx²−y² − (dxz + dyz)/2 − dz² is +0.08, with z along the axis of Vzz. These counts move charge from anions to cations, so they compare only between sites with like neighbours, and to about 0.03 electron. A positive imbalance makes Vzz more positive, but uneven p orbitals, which aren't counted, often outweigh it.", "At Ca and Sn2, a coarser mesh of k-points may change the gradient by up to a quarter, or by 0.04 × 10²¹ V/m² where it is small."]}, "run_times": {"this_property": ["r²SCAN single point with electric field gradients, 2 runs (40 atoms): 24 s (54 k-points) and 34 s (128 k-points) on 16 vCPUs (AMD EPYC).", "r²SCAN single point (40 atoms, 108 k-points): 45 s on 16 vCPUs (AMD EPYC).", "Together these used 27 vCPU-minutes."]}}